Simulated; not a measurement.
{"formula": "La6Ir2AuTe3", "space_group": "C2/m", "property": "plasma frequency and Fermi velocity", "method": {"name": "r²SCAN+rVV10", "program": "The DFT code and BoltzTraP2 26.3.1", "known_error": "In our tests on 28 metals, its plasma frequencies missed the measured ones by 13% in the median and were mostly too high, most of all in the magnets Fe and FeSn, at 1.7 and 2.6 times the measured."}, "notes": ["BoltzTraP2 interpolated the bands from 1162 irreducible k-points. The sums over the Fermi surface are at 300 K, without spin–orbit coupling. The plasma frequency is Drude's, unscreened. All electrons are taken to have one mean free path λ, which isn't calculated. Correlations that make electrons heavier are left out."], "values": {"plasma_frequency_eV": 2.55, "rms_fermi_velocity_1e5_m_per_s": 3.27, "resistivity_times_mean_free_path_1e-16_ohm_m2": 27.3, "lowest_plasma_frequency_eV": 2.17, "highest_plasma_frequency_eV": 2.75, "resistivity_times_mean_free_path_along_best_axis_1e-16_ohm_m2": 24.7, "resistivity_times_mean_free_path_along_worst_axis_1e-16_ohm_m2": 33.6}, "structure": {"cell": {"a": 7.458, "b": 12.919, "c": 8.063, "beta": 108.01}, "sites": [["La", "4i", 0.2837, 0, 0.7898], ["La", "8j", 0.2481, 0.1772, 0.2152], ["Ir", "4g", 0, 0.3325, 0], ["Au", "2a", 0, 0, 0], ["Te", "2d", 0, 0.5, 0.5], ["Te", "4h", 0, 0.1602, 0.5]], "relaxed_in": "r²SCAN+rVV10", "starting_structure": "a calculated one from the Alexandria database"}, "ground_state": {"method": "r²SCAN+rVV10", "program": "dft", "energy_above_hull_meV_per_atom": 38, "magnetic_order": "none"}, "notes_on_the_results": {"notes": ["The plasma frequency is 2.75 eV along b, 2.69 along a and 2.17 normal to the ab plane, with a root mean square of 2.55. On their own k-mesh, these sums have 0.72 states per eV and atom at the Fermi level.", "The resistivity times λ is 24.7 × 10⁻¹⁶ Ω m² at 2° from a, 25.3 along b and 33.6 at 2° from the normal to the ab plane, with a harmonic mean of 27.3."]}, "run_times": {"this_property": ["r²SCAN+rVV10 single point with band energies, 7 runs (12 atoms, 135 k-points): from 21 s (bands at 64 k-points) to 89 s (bands at 1,162 k-points) on 16 vCPUs (AMD EPYC), summing to 5.1 min.", "BoltzTraP2, band interpolation and Boltzmann transport, 4 runs (12 atoms, 6 bands): from 3 s (64 irreducible k-points) to 7 s (1,162 irreducible k-points) on 4 vCPUs (AMD EPYC), summing to 18 s.", "Together these used 82 vCPU-minutes."]}}